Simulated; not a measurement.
{"material": "amorphous Ge₄₄Si₂₆Se₃₀", "family": "infrared chalcogenide glasses", "design": {"base": "Ge", "second": "Se", "second_percent": 30, "third": "Si", "third_percent": 26, "fourth": null, "fourth_percent": 0}, "nominal_atomic_percent": {"Ge": 44.0, "Se": 30.0, "Si": 26.0}, "method": "One cell of this glass, which learned potentials quenched from the melt and DFT then relaxed. One cell's values scatter about the glass's. The melts were cooled under a load, which was chosen to bring six trial glasses near their measured densities. So fast a quench leaves more disorder than a real glass has, and the composition may really crystallise or unmix. VASP then calculated the cells in r²SCAN+rVV10 at one k-point, without spin. A cell counts as relaxed if no force is over 0.15 eV/Å. A learned potential proposes how the ions follow a strain or a field, and directions in which it slides are pinned. That can leave one cell's modulus a fifth too high. The moduli are Voigt's averages, an upper bound. Neighbours are counted within 0.4 Å of the sum of their covalent radii but not across four-membered rings, and their means are over the atoms. The mean bond length averages each kind of bond's median. The formation energy is from the elements' crystals and molecules, whose runs had their own cutoff and k-meshes, with no correction. The electrons' responses are plain r²SCAN's. The spectrum is of independent electrons on a finer mesh, with the empty bands raised by HSE06's shift. Tauc's line is fitted where α is 100,000 to 400,000 per cm. The index is at 1550 nm, from that spectrum alone. The index leaves out the defects' absorption, below the Tauc gap or under 0.25 eV in r²SCAN. A nearly gapless cell's index can be a fifth from the others'.", "check_against_measurements": {"summary": "Against measurements on chalcogenide films and glasses, this method's mean error, and its root-mean-square error in a change, were: density 3% low and 4% (32 cases, and 1 with no value); Young's modulus 14% low and 20% (32 cases); index 7% high and 11% (18 cases); dielectric constant κ 4% high and 24% (8 cases, and 2 with no value); Tauc gap 22% low and 29% (27 cases). Over amorphous materials of all sorts, they were 1% high and 2% for 50 bond lengths, and 1% high and 13% for 53 coordination numbers. Between like materials the Tauc gap did no better than predicting no change. There were too few cases to judge dielectric constant κ. No formation energy or thermal conductivity was compared.", "properties": {"density": {"bar": "met", "least_change_taken_as_resolved": "10%"}, "Young's modulus": {"bar": "missed, with an error in a change of 20%, against a bar of 13% and 44% for predicting no change", "least_change_taken_as_resolved": "22%"}, "refractive index": {"bar": "missed, with an error in a change of 11%, against a bar of 3.5% and 22% for predicting no change", "least_change_taken_as_resolved": "13%"}, "mean bond length": {"bar": "missed, with an error in a change of 2.7% among films, against a bar of 2% and 22% for predicting no change", "least_change_taken_as_resolved": "4%"}, "mean coordination number": {"bar": "missed, with an error in a change of 13% (15% among films), against a bar of 10% and 69% for predicting no change", "least_change_taken_as_resolved": "17%"}}, "failed": {"Tauc gap, between like materials": "an error in a change of 29%, against a bar of 9% and 24% for predicting no change"}}, "atoms_in_the_cell": {"Ge": 44, "Se": 30, "Si": 26}, "density_g_per_cm3": 4.292, "youngs_modulus_gpa": 59.544, "mean_coordination": 3.4, "mean_bond_length_angstrom": 2.415, "formation_energy_ev_per_atom": -0.017, "bulk_modulus_gpa": 39.657, "shear_modulus_gpa": 23.822, "failures": [], "structure_from_the_learned_potential": {"cubic_cell_side_angstrom": 13.539, "positions_angstrom": {"Ge": [[4.827, 2.434, 12.506], [10.604, 2.511, 7.915], [2.88, 12.55, 13.446], [0.673, 1.693, 10.813], [5.028, 0.466, 2.681], [6.139, 12.357, 12.666], [5.875, 13.124, 10.324], [0.567, 0.974, 5.007], [10.157, 6.032, 9.862], [7.386, 1.434, 9.775], [12.289, 9.734, 3.643], [3.171, 3.609, 3.736], [9.814, 9.708, 0.974], [12.015, 2.427, 11.582], [8.214, 1.265, 0.387], [4.315, 12.38, 4.42], [0.991, 10.937, 3.449], [5.341, 2.491, 3.949], [10.525, 9.577, 10.136], [11.99, 11.604, 10.6], [0.577, 0.828, 2.528], [5.546, 9.693, 1.613], [2.138, 5.862, 12.481], [8.427, 6.06, 8.156], [10.933, 0.232, 11.199], [6.312, 10.648, 9.429], [9.594, 0.584, 9.16], [6.7, 3.024, 7.954], [4.507, 10.611, 13.076], [6.249, 5.357, 8.987], [11.918, 1.188, 1.65], [0.759, 4.447, 0.687], [1.365, 10.719, 6.695], [11.538, 3.945, 9.705], [8.782, 3.913, 6.96], [8.879, 3.069, 1.932], [2.05, 2.625, 1.776], [8.858, 8.362, 7.227], [3.733, 1.16, 0.748], [1.942, 12.445, 5.12], [11.84, 1.794, 5.879], [2.075, 13.134, 11.18], [5.555, 5.518, 1.391], [6.178, 5.608, 11.406]], "Se": [[1.949, 11.151, 8.974], [10.528, 11.422, 2.943], [3.295, 2.016, 7.242], [0.062, 0.928, 8.569], [8.299, 11.415, 12.038], [8.096, 4.369, 12.14], [5.875, 13.069, 6.176], [3.732, 5.965, 6.617], [0.274, 5.899, 2.588], [1.827, 3.787, 10.161], [0.275, 7.071, 9.333], [2.661, 7.917, 0.394], [1.545, 8.476, 5.97], [0.466, 4.538, 6.625], [8.812, 7.642, 1.976], [9.908, 0.621, 4.958], [9.338, 12.191, 7.69], [11.183, 7.984, 6.721], [0.183, 10.648, 11.897], [3.962, 1.174, 10.5], [11.647, 3.686, 4.383], [8.122, 9.134, 5.087], [5.134, 9.252, 7.471], [7.446, 11.156, 2.203], [9.371, 7.844, 11.679], [12.595, 11.349, 6.851], [12.458, 9.002, 1.241], [10.455, 4.622, 0.94], [7.364, 5.398, 4.706], [3.643, 7.86, 10.252]], "Si": [[2.191, 7.161, 2.472], [5.374, 1.804, 6.278], [12.143, 3.197, 0.318], [8.671, 10.263, 8.771], [4.406, 4.823, 12.861], [6.772, 7.645, 0.956], [7.178, 2.289, 12.024], [0.158, 4.771, 8.939], [12.977, 11.105, 0.444], [10.483, 2.063, 3.32], [5.907, 8.752, 5.291], [13.439, 12.192, 8.78], [1.18, 12.218, 1.523], [1.89, 2.91, 5.687], [11.192, 12.52, 1.007], [9.581, 13.102, 12.997], [6.844, 4.057, 2.862], [5.325, 9.219, 11.185], [4.736, 7.074, 8.363], [6.745, 13.164, 1.318], [2.339, 9.053, 3.873], [6.972, 7.766, 12.124], [5.283, 6.474, 4.969], [3.958, 5.797, 3.148], [4.54, 9.977, 3.824], [11.625, 7.693, 8.945]]}}, "structure_relaxed_by_dft": {"cubic_cell_side_angstrom": 13.454, "positions_angstrom": {"Ge": [[4.744, 2.325, 12.378], [10.443, 2.569, 7.883], [2.768, 12.37, 13.365], [0.695, 1.917, 10.832], [4.977, 0.456, 2.662], [6.068, 12.266, 12.524], [5.819, 12.995, 10.198], [0.539, 0.958, 5.028], [10.062, 6.067, 9.724], [7.358, 1.382, 9.669], [12.098, 9.699, 3.811], [3.144, 3.589, 3.699], [9.741, 9.671, 0.979], [11.886, 2.518, 11.553], [8.132, 1.252, 0.378], [4.24, 12.301, 4.361], [0.914, 10.829, 3.571], [5.331, 2.492, 3.926], [10.526, 9.629, 10.048], [12.107, 11.579, 10.66], [0.546, 0.78, 2.563], [5.439, 9.555, 1.562], [2.035, 5.901, 12.351], [8.476, 5.869, 7.892], [10.924, 0.262, 11.162], [6.331, 10.549, 9.402], [9.6, 0.54, 9.093], [6.845, 2.971, 7.79], [4.453, 10.504, 12.957], [6.303, 5.272, 8.821], [11.816, 1.129, 1.633], [0.745, 4.409, 0.658], [1.47, 10.654, 6.807], [11.45, 3.972, 9.648], [8.829, 3.786, 6.41], [8.816, 3.05, 1.94], [1.989, 2.576, 1.757], [8.783, 8.262, 7.135], [3.644, 1.079, 0.731], [1.93, 12.372, 5.191], [11.775, 1.754, 5.937], [1.758, 13.131, 11.25], [5.465, 5.411, 1.28], [6.118, 5.522, 11.245]], "Se": [[2.188, 10.978, 9.058], [10.39, 11.401, 2.998], [3.323, 2.077, 7.22], [0.234, 1.024, 8.607], [8.244, 11.337, 11.905], [8.028, 4.318, 12.081], [5.823, 12.941, 6.124], [3.755, 5.92, 6.512], [0.253, 5.827, 2.61], [1.885, 3.945, 10.063], [0.278, 7.138, 9.262], [2.584, 7.954, 0.418], [1.535, 8.4, 6.063], [0.478, 4.605, 6.553], [8.757, 7.591, 1.923], [9.771, 0.643, 5.0], [9.256, 12.119, 7.548], [11.152, 7.982, 6.643], [0.11, 10.191, 11.962], [3.783, 0.988, 10.362], [11.707, 3.592, 4.323], [8.098, 9.212, 5.021], [5.114, 9.241, 7.411], [7.358, 11.028, 2.107], [9.335, 7.763, 11.558], [12.663, 11.307, 7.148], [12.326, 8.846, 1.459], [10.392, 4.652, 1.028], [7.321, 5.614, 4.408], [3.615, 7.747, 10.141]], "Si": [[2.117, 7.139, 2.471], [5.386, 1.77, 6.229], [12.048, 3.207, 0.38], [8.648, 10.21, 8.656], [4.282, 4.748, 12.67], [6.714, 7.544, 0.926], [7.1, 2.244, 11.903], [0.155, 4.84, 8.858], [12.846, 10.892, 0.531], [10.411, 2.019, 3.331], [5.89, 8.78, 5.208], [0.251, 12.229, 9.026], [1.109, 12.062, 1.598], [1.869, 2.896, 5.666], [11.081, 12.363, 1.003], [9.518, 13.018, 12.907], [6.791, 4.058, 2.783], [5.262, 9.117, 11.092], [4.771, 7.016, 8.247], [6.652, 13.056, 1.274], [2.283, 8.958, 3.943], [6.932, 7.675, 12.008], [5.239, 6.523, 4.829], [3.894, 5.785, 3.06], [4.443, 9.92, 3.771], [11.558, 7.722, 8.868]]}}, "run_times": ["melt and quench on a learned NEP in LAMMPS, and an anneal on PET-MAD-S 1.6, 6 runs (100 atoms): 958 to 1,018 s each on 4 vCPUs (Intel Xeon).", "r²SCAN+rVV10 relaxation in VASP, 6 runs (100 atoms): 232 to 1,018 s each on 16 vCPUs (AMD EPYC, Intel Xeon).", "r²SCAN response to a field in VASP, 4 runs (100 atoms): 897 to 2,102 s each on 16 vCPUs (AMD EPYC, Intel Xeon).", "r²SCAN+rVV10 force constants in VASP, 4 runs (100 atoms): 338 to 516 s each on 16 vCPUs (AMD EPYC, Intel Xeon).", "r²SCAN+rVV10 elastic constants in VASP, 6 runs (100 atoms): 521 to 892 s each on 16 vCPUs (AMD EPYC, Intel Xeon).", "HSE06 levels in VASP, 4 runs (100 atoms): 95 to 151 s each on 16 vCPUs (AMD EPYC, Intel Xeon).", "r²SCAN optical spectrum in VASP, 4 runs (100 atoms): 311 to 354 s each on 16 vCPUs (AMD EPYC, Intel Xeon)."]}